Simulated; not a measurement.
{"formula": "MnPO4", "space_group": "Pnma", "property": "phonon spectrum", "method": {"name": "harmonic phonons by finite displacements in r²SCAN+U", "program": "Our DFT code for the forces and phonopy 4.13 for the interpolation, with our own scripts for the force constants and sums", "known_error": "In our tests of r²SCAN, 11 of 136 crystals with a measured structure had an imaginary mode, and in 7 crystals whose lowest mode was at 20i to 73i cm⁻¹, VASP's lay within 9 cm⁻¹ of it."}, "notes": ["The force constants are from frozen waves at 10 distinct wavevectors, on a superlattice that is at least 15 Å across.", "The LO–TO splitting is from Born charges and ε∞ found by perturbation theory in our DFT code with PBEsol+U, on the crystal as relaxed in PBEsol+U, with a U of 3.9 eV on Mn, so the longitudinal modes and the highest frequency are less sure than the rest.", "The optical frequencies at Γ are without the shift of the longitudinal modes.", "The zone's boundary is listed only where a wave doubles the cell.", "The dispersion's lines are in the reciprocal axes of the conventional cell, and run from Γ up to the wave that doubles the primitive cell. A point with * is interpolated, which is least sure for the lowest branches, and can make a real mode imaginary. At ζ = 0 the longitudinal modes have their shift for that direction. A mode with * that lies below the lowest calculated one may be the interpolation's own error.", "A negative frequency is an imaginary one.", "Wavevectors q are in the reciprocal axes of the conventional cell.", "The remaining notes are on the crystal's structure and ground state.", "In our tests on oxides, the gap in r²SCAN with a U missed measured ones by 0.5 eV on average, and was about as often too wide as too narrow.", "r²SCAN+U can choose the wrong magnetic order, or give one to a crystal that really has none."], "caution": "Some of these results are doubtful; see the notes after them.", "values": {"has_imaginary_modes": true, "most_imaginary_frequency_cm-1": -16, "most_imaginary_at": "q = (1/2, 0, 0)", "highest_frequency_cm-1": 1188, "optical_frequencies_at_gamma_cm-1": [36, 45, 73, 98, 141, 144, 154, 159, 166, 175, 183, 201, 209, 218, 222, 230, 234, 237, 238, 255, 256, 299, 301, 306, 307, 308, 310, 316, 347, 359, 374, 379, 398, 407, 409, 422, 428, 496, 500, 513, 524, 525, 533, 540, 545, 592, 594, 597, 603, 644, 658, 681, 682, 925, 932, 973, 981, 982, 989, 990, 1000, 1004, 1012, 1034, 1034, 1051, 1089, 1098, 1181], "highest_longitudinal_frequency_at_gamma_cm-1": 1182, "frequencies_at_zone_boundary_cm-1": {"q = (1/2, 0, 0)": [-16, -16, 55, 55, 80, 80, 105, 105, 158, 158, 164, 164, 185, 185, 198, 198, 211, 211, 237, 237, 245, 245, 254, 254, 281, 281, 306, 306, 310, 310, 337, 337, 384, 384, 386, 386, 417, 417, 428, 428, 497, 497, 519, 519, 540, 540, 543, 543, 594, 594, 599, 599, 652, 652, 686, 686, 928, 928, 978, 978, 987, 987, 995, 995, 1017, 1017, 1045, 1045, 1081, 1081, 1188, 1188], "q = (0, 0, 1/2)": [66, 66, 109, 109, 117, 117, 146, 146, 161, 161, 179, 179, 201, 201, 206, 206, 219, 219, 221, 221, 229, 229, 237, 237, 261, 261, 299, 299, 304, 304, 330, 330, 360, 360, 390, 390, 416, 416, 439, 439, 499, 499, 517, 517, 536, 536, 541, 541, 584, 584, 599, 599, 671, 671, 690, 690, 949, 949, 954, 954, 984, 984, 994, 994, 1013, 1013, 1039, 1039, 1112, 1112, 1134, 1134], "q = (0, 1/2, 0)": [77, 77, 88, 88, 111, 111, 132, 132, 184, 184, 197, 197, 201, 201, 204, 204, 217, 217, 230, 230, 256, 256, 277, 277, 301, 301, 303, 303, 327, 327, 341, 341, 367, 367, 399, 399, 401, 401, 422, 422, 512, 512, 513, 513, 529, 529, 547, 547, 595, 595, 600, 600, 666, 666, 673, 673, 971, 971, 974, 974, 997, 997, 1006, 1006, 1027, 1027, 1030, 1030, 1083, 1083, 1121, 1121], "q = (1/2, 0, 1/2)": [80, 80, 86, 86, 91, 91, 154, 154, 169, 169, 172, 172, 197, 197, 201, 201, 225, 225, 230, 230, 232, 232, 237, 237, 284, 284, 300, 300, 304, 304, 312, 312, 390, 390, 390, 390, 397, 397, 415, 415, 499, 499, 528, 528, 529, 529, 541, 541, 593, 593, 598, 598, 680, 680, 681, 681, 949, 949, 954, 954, 985, 985, 993, 993, 1023, 1023, 1031, 1031, 1099, 1099, 1143, 1143], "q = (1/2, 1/2, 0)": [94, 94, 94, 94, 125, 125, 125, 125, 177, 177, 177, 177, 203, 203, 203, 203, 236, 236, 236, 236, 258, 258, 258, 258, 296, 296, 296, 296, 331, 331, 331, 331, 398, 398, 398, 398, 404, 404, 404, 404, 513, 513, 513, 513, 539, 539, 539, 539, 596, 596, 596, 596, 670, 670, 670, 670, 974, 974, 974, 974, 997, 997, 997, 997, 1029, 1029, 1029, 1029, 1108, 1108, 1108, 1108], "q = (0, 1/2, 1/2)": [109, 109, 140, 140, 142, 142, 160, 160, 172, 172, 188, 188, 190, 190, 191, 191, 221, 221, 226, 226, 244, 244, 258, 258, 293, 293, 300, 300, 317, 317, 332, 332, 362, 362, 396, 396, 412, 412, 447, 447, 514, 514, 517, 517, 520, 520, 532, 532, 585, 585, 605, 605, 673, 673, 685, 685, 973, 973, 978, 978, 991, 991, 995, 995, 1016, 1016, 1032, 1032, 1107, 1107, 1110, 1110], "q = (1/2, 1/2, 1/2)": [114, 114, 114, 114, 151, 151, 151, 151, 179, 179, 179, 179, 188, 188, 188, 188, 222, 222, 222, 222, 266, 266, 266, 266, 298, 298, 298, 298, 324, 324, 324, 324, 382, 382, 382, 382, 418, 418, 418, 418, 516, 516, 516, 516, 525, 525, 525, 525, 601, 601, 601, 601, 678, 678, 678, 678, 976, 976, 976, 976, 992, 992, 992, 992, 1023, 1023, 1023, 1023, 1110, 1110, 1110, 1110]}, "dispersion_cm-1": {"(ζ, 0, 0)": {"ζ = 0": [0, 0, 0, 36, 45, 73, 98, 141, 144, 154, 159, 168, 175, 183, 201, 212, 218, 222, 230, 234, 237, 238, 255, 256, 299, 301, 306, 307, 308, 310, 316, 352, 359, 374, 398, 407, 409, 420, 422, 428, 496, 500, 513, 524, 525, 540, 545, 548, 592, 594, 598, 603, 644, 658, 681, 691, 925, 932, 973, 982, 984, 989, 990, 1000, 1004, 1034, 1034, 1051, 1072, 1089, 1181, 1181], "ζ = 1/4*": [-21, 25, 31, 50, 60, 74, 94, 138, 150, 151, 165, 166, 173, 187, 199, 211, 214, 215, 229, 236, 239, 245, 254, 255, 285, 295, 302, 307, 309, 314, 322, 350, 367, 377, 393, 401, 412, 421, 423, 430, 496, 499, 515, 521, 532, 541, 544, 546, 593, 595, 598, 601, 647, 657, 683, 690, 926, 931, 975, 981, 985, 989, 991, 998, 1008, 1027, 1040, 1049, 1075, 1087, 1184, 1185], "ζ = 1/3*": [-22, 17, 40, 58, 67, 80, 90, 129, 152, 155, 163, 170, 172, 189, 195, 209, 211, 213, 232, 237, 241, 246, 254, 254, 282, 289, 304, 307, 308, 312, 327, 346, 373, 379, 390, 397, 414, 420, 424, 430, 496, 499, 517, 521, 534, 542, 544, 544, 593, 595, 598, 600, 648, 655, 684, 689, 926, 930, 976, 980, 985, 988, 992, 997, 1011, 1024, 1042, 1048, 1077, 1085, 1186, 1186], "ζ = 1/2": [-16, -16, 55, 55, 80, 80, 105, 105, 158, 158, 164, 164, 185, 185, 198, 198, 211, 211, 237, 237, 245, 245, 254, 254, 281, 281, 306, 306, 310, 310, 337, 337, 384, 384, 386, 386, 417, 417, 428, 428, 497, 497, 519, 519, 540, 540, 543, 543, 594, 594, 599, 599, 652, 652, 686, 686, 928, 928, 978, 978, 987, 987, 995, 995, 1017, 1017, 1045, 1045, 1081, 1081, 1188, 1188]}, "(0, ζ, 0)": {"ζ = 0": [0, 0, 0, 36, 45, 73, 98, 141, 144, 154, 159, 166, 175, 183, 201, 209, 218, 222, 230, 234, 237, 238, 255, 276, 299, 301, 307, 308, 310, 316, 335, 347, 359, 374, 379, 398, 407, 409, 428, 454, 496, 513, 524, 524, 525, 533, 540, 545, 592, 594, 597, 603, 644, 658, 681, 682, 932, 973, 981, 982, 989, 990, 1000, 1004, 1012, 1034, 1034, 1051, 1057, 1089, 1098, 1181], "ζ = 1/24*": [-8, -3, 18, 43, 53, 74, 99, 141, 144, 154, 160, 164, 178, 182, 201, 209, 218, 222, 230, 233, 237, 239, 255, 276, 299, 300, 302, 307, 316, 316, 335, 347, 359, 373, 379, 398, 407, 409, 428, 453, 496, 512, 524, 525, 525, 532, 541, 544, 592, 595, 597, 602, 644, 658, 681, 682, 932, 973, 978, 985, 989, 990, 999, 1004, 1012, 1034, 1034, 1051, 1058, 1089, 1098, 1180], "ζ = 1/4*": [30, 43, 79, 95, 100, 118, 123, 151, 156, 156, 165, 175, 181, 204, 206, 220, 222, 226, 230, 234, 234, 239, 259, 275, 280, 296, 299, 311, 322, 340, 340, 346, 362, 369, 389, 397, 407, 413, 430, 432, 498, 507, 522, 525, 527, 535, 536, 548, 592, 597, 598, 600, 650, 664, 676, 679, 944, 970, 983, 984, 993, 994, 1001, 1004, 1012, 1030, 1035, 1044, 1068, 1094, 1095, 1160], "ζ = 1/2": [77, 77, 88, 88, 111, 111, 132, 132, 184, 184, 197, 197, 201, 201, 204, 204, 217, 217, 230, 230, 256, 256, 277, 277, 301, 301, 303, 303, 327, 327, 341, 341, 367, 367, 399, 399, 401, 401, 422, 422, 512, 512, 513, 513, 529, 529, 547, 547, 595, 595, 600, 600, 666, 666, 673, 673, 971, 971, 974, 974, 997, 997, 1006, 1006, 1027, 1027, 1030, 1030, 1083, 1083, 1121, 1121]}, "(0, 0, ζ)": {"ζ = 0": [0, 0, 0, 36, 45, 73, 98, 141, 144, 154, 166, 175, 176, 183, 201, 209, 222, 230, 234, 237, 238, 240, 255, 256, 300, 301, 306, 307, 308, 310, 316, 347, 359, 374, 379, 398, 407, 409, 422, 440, 496, 500, 513, 525, 533, 534, 540, 545, 594, 597, 603, 605, 658, 663, 681, 682, 925, 932, 973, 981, 982, 989, 990, 1000, 1004, 1012, 1034, 1051, 1089, 1098, 1124, 1182], "ζ = 1/8*": [-7, 37, 40, 48, 60, 89, 97, 143, 144, 157, 170, 173, 174, 184, 200, 209, 222, 228, 233, 235, 236, 242, 251, 255, 288, 300, 302, 306, 310, 315, 316, 344, 358, 376, 377, 401, 405, 415, 422, 440, 496, 500, 513, 524, 534, 535, 539, 545, 595, 595, 599, 602, 655, 673, 680, 686, 927, 935, 971, 980, 981, 989, 991, 998, 1005, 1013, 1036, 1048, 1090, 1101, 1125, 1176], "ζ = 1/4*": [25, 55, 69, 84, 89, 98, 122, 145, 151, 162, 170, 175, 181, 188, 196, 212, 222, 222, 230, 231, 232, 242, 242, 252, 272, 286, 298, 304, 308, 313, 324, 339, 356, 371, 383, 400, 407, 421, 426, 440, 496, 501, 515, 521, 536, 536, 538, 545, 587, 594, 599, 599, 657, 681, 685, 690, 932, 942, 966, 974, 981, 988, 992, 995, 1007, 1016, 1038, 1044, 1094, 1108, 1125, 1162], "ζ = 1/2": [66, 66, 109, 109, 117, 117, 146, 146, 161, 161, 179, 179, 201, 201, 206, 206, 219, 219, 221, 221, 229, 229, 237, 237, 261, 261, 299, 299, 304, 304, 330, 330, 360, 360, 390, 390, 416, 416, 439, 439, 499, 499, 517, 517, 536, 536, 541, 541, 584, 584, 599, 599, 671, 671, 690, 690, 949, 949, 954, 954, 984, 984, 994, 994, 1013, 1013, 1039, 1039, 1112, 1112, 1134, 1134]}}, "density_of_states": {"bin_width_cm-1": 100, "percent_of_modes": [4, 16, 17, 12, 7, 14, 7, 0, 0, 11, 8, 4], "percent_imaginary": "<0.1"}, "mean_frequency_cm-1": null, "zero_point_energy_meV_per_atom": null, "vibrational_entropy_J_per_K_mol_atoms": null, "isochoric_heat_capacity_J_per_K_mol_atoms": null}, "structure": {"cell": {"a": 9.681, "b": 5.941, "c": 4.812}, "sites": [["Mn", "4c", 0.2133, 0.25, 0.0839], ["P", "4c", 0.4023, 0.25, 0.6013], ["O", "4c", 0.0583, 0.25, 0.8505], ["O", "4c", 0.3773, 0.25, 0.2874], ["O", "8d", 0.1673, 0.5476, 0.2478]], "relaxed_in": "r²SCAN+U (U = 1.7 eV on Mn)", "starting_structure": "a calculated one from the Open Quantum Materials Database"}, "ground_state": {"method": "r²SCAN+U", "program": "our DFT code", "energy_above_hull_meV_per_atom": 16, "magnetic_order": "antiferromagnetic"}, "notes_on_the_results": {"notes": ["There are imaginary modes at 1 of the 10 wavevectors that were calculated. The lowest calculated mode is 16i cm⁻¹ at q = (1/2, 0, 0). It has 60% of its kinetic energy on O, 20% on Mn and 19% on P, and moves the atoms mostly along b. O moves furthest. So the crystal would probably distort at 0 K, unless zero-point motion prevents it. Heat can make such a structure stable, which harmonic phonons can't show.", "The sums over the modes don't count as values, since they need every mode to be real. With every imaginary mode taken as a real one of the same size, the sums over the zone give a mean frequency of 494 cm⁻¹, a zero-point energy of 91.9 meV per atom, and at 298 K an entropy of 15.4 and a heat capacity of 16.1 J/(K·mol of atoms). The lowest gap in the spectrum runs from 454 to 496 cm⁻¹.", "The forces are those of its calculated antiferromagnetic order at 0 K.", "The remaining notes are on the crystal's structure and ground state.", "The crystal lies 16 meV per atom above another structure of this formula, one built by analogy with a form of MnAsO₄, in space group P2_1/c."]}, "run_times": {"this_property": ["Our DFT code, r²SCAN+U single point, 128 runs (spin-polarised): from 31 s (24 atoms, 128 k-points) to 4.2 min (96 atoms, 32 k-points) on 16 vCPUs, summing to 4.0 h.", "Our DFT code, PBEsol+U single point, 4 runs (24 atoms, spin-polarised): from 13 s (16 k-points, light settings) to 55 s (36 k-points) on 4 vCPUs, summing to 2.0 min.", "Our DFT code, PBEsol+U single point (24 atoms, 144 k-points, spin-polarised): 15 s on 16 vCPUs (AMD EPYC).", "Our DFT code, PBEsol+U search for the lowest filling of the orbitals, 2 runs (24 atoms, 12 k-points, spin-polarised, light settings): 16 to 35 s each on 4 vCPUs.", "Our DFT code, PBEsol+U relaxation (24 atoms, 36 k-points, spin-polarised, 7 steps): 16 s on 16 vCPUs (AMD EPYC).", "Our DFT code, PBEsol+U single point with band energies, 2 runs (24 atoms, 144 k-points, spin-polarised): 15 s (bands at 8 k-points) and 28 s (bands at 72 k-points) on 16 vCPUs (AMD EPYC).", "Our DFT code, PBEsol+U DFPT permittivity and Born charges with their ground state (24 atoms, 80 k-points, 320-point k-mesh for the field's response in a reduced basis, spin-polarised): 6.0 min on 16 vCPUs (AMD EPYC).", "phonopy, phonon spectrum and thermal properties from given force constants (24 atoms): 5 s on 4 vCPUs (AMD EPYC).", "phonopy, phonon density of states from given force constants (24 atoms): 3 s on 4 vCPUs (AMD EPYC).", "phonopy, phonon dispersion from given force constants (24 atoms): 3 s on 4 vCPUs (AMD EPYC).", "Together these used 67 vCPU-hours."]}}